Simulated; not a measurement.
{"formula": "La3Pd2Ga3", "space_group": "P-62m", "property": "electric field gradients and quadrupole couplings", "method": {"name": "r²SCAN", "program": "our DFT code", "known_error": "In our tests on 74 crystals, 83 quadrupole couplings of various elements lay typically 10% from the measured ones, and within 25% four times in five, though small ones can be far off."}, "notes": ["The gradients are for atoms at rest. Vzz is the tensor's principal value of largest size. A coupling is the size of eQVzz/h, for the isotope's tabulated quadrupole moment Q (Stone, IAEA, INDC(NDS)-0833, 2021).", "The gradient at Pd is what is left of large parts that cancel. In our repeats of gradients over 0.3 × 10²¹ V/m² that passed our other checks, our DFT code's and VASP's sizes differed by over a quarter at 3 of 36 sites of Pd and 12 of 55 of Pt."], "caution": "Some of these results are doubtful; see the notes after them.", "structure": {"cell": {"a": 7.368, "c": 4.068}, "sites": [["La", "3f", 0.397, 0, 0], ["Pd", "2d", "1/3", "2/3", 0.5], ["Ga", "3g", 0.7736, 0, 0.5]], "relaxed_in": "r²SCAN", "starting_structure": "a guess, made by putting other elements into a known structure and scaling its cell"}, "values": {"sites": {"La": {"Vzz_1e21_V_per_m2": -7.3, "asymmetry": 0.57, "isotope": "139La", "quadrupole_coupling_size_MHz": 36.4, "highest_NQR_line_MHz": 7.52}, "Pd": {"Vzz_1e21_V_per_m2": 13.5, "asymmetry": 0.0, "isotope": "105Pd", "quadrupole_coupling_size_MHz": 215, "highest_NQR_line_MHz": 64.4}, "Ga": {"Vzz_1e21_V_per_m2": -4.93, "asymmetry": 0.13, "Vzz_axis": "at right angles to c", "isotope": "69Ga", "quadrupole_coupling_size_MHz": 20.4, "highest_NQR_line_MHz": 10.2}}}, "ground_state": {"method": "r²SCAN", "program": "our DFT code", "energy_above_hull_meV_per_atom": 130, "magnetic_order": "none"}, "notes_on_the_results": {"notes": ["Among the atoms of Ga, Vzz lies along 3 different directions.", "By Löwdin's projections, Ga's p orbital along the axis of Vzz holds 0.79 electrons, and the two across it 0.68 each on average. These counts move charge from anions to cations, so they compare only between sites with like neighbours, and to about 0.03 electron. In our tests an imbalance of under 0.2 electron followed the gradient poorly.", "At La and Pd, a coarser mesh of k-points may change the gradient by up to a quarter, or by 0.04 × 10²¹ V/m² where it is small."]}, "run_times": {"this_property": ["Our DFT code, r²SCAN single point with electric field gradients (8 atoms, 2,420 k-points): 14 s on 16 vCPUs (AMD EPYC).", "Our DFT code, r²SCAN single point with electric field gradients (8 atoms, 1,296 k-points): 50 s on 4 vCPUs (Intel Xeon).", "Our DFT code, r²SCAN single point (8 atoms, 588 k-points): 50 s on 4 vCPUs (Intel Xeon).", "Together these used 10 vCPU-minutes."]}}